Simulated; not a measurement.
{"formula": "RbBiCu2Cl6", "space_group": "R-3", "property": "band gap", "method": {"name": "HSE06, without phonons or spin–orbit coupling, but for the values that name the coupling", "program": "dft", "known_error": "In our tests on 56 compounds of Tl, Pb or Bi, HSE06 without spin–orbit coupling missed the measured gap by 0.5 eV on average, and was usually too wide."}, "notes": ["HSE06's band edges were sought on its k-mesh, at points where the ground state's bands lie at or near their edges, and where its own levels pointed to a narrower gap. So a place that symmetry doesn't fix is usually taken from those bands, and is only rough.", "The change that spin–orbit coupling makes to the gap is from HSE06 made self-consistent with it.", "In our tests on 16 gaps under 4 eV, HSE06 with the coupling was 0.2 eV narrower than measured on average, and it can be 1 eV narrower in an ionic crystal.", "Coordinates of k are in the reciprocal axes of the conventional cell.", "The remaining notes are on the crystal's structure and ground state.", "r²SCAN binds monovalent Cu in halides too weakly against divalent Cu and the metal, by 0.3 to 0.5 eV for each Cu atom in our tests against measurement. So it makes the real CuCl, CuBr and CuI unstable, and halides with less Cu too stable."], "structure": {"cell": {"a": 6.847, "c": 22.061}, "sites": [["Rb", "3a", 0, 0, 0], ["Bi", "3b", 0, 0, 0.5], ["Cu", "6c", 0, 0, 0.2293], ["Cl", "18f", 0.0037, 0.3519, 0.9035]], "relaxed_in": "r²SCAN+rVV10", "starting_structure": "a calculated one from the Alexandria database"}, "values": {"band_gap_eV": 3.5, "gap_type": "indirect", "valence_top_at": "near k = (0.33, 0.33, 0)", "conduction_bottom_at": "zone-boundary point k = (0, 0, 1.5)", "least_direct_gap_eV": 3.57, "least_direct_gap_at": "zone-boundary point k = (0, 0, 1.5)", "band_gap_with_spin_orbit_eV": 2.57, "gap_type_with_spin_orbit": "indirect, but nearly direct", "least_direct_gap_with_spin_orbit_eV": 2.6}, "ground_state": {"method": "r²SCAN+rVV10", "program": "dft", "energy_above_hull_meV_per_atom": 72, "band_gap_eV": 2.31, "band_gap_with_spin_orbit_eV": 1.46, "magnetic_order": "none"}, "run_times": {"this_property": ["HSE06 single point with band energies, 2 runs (10 atoms): 9 s (16 k-points, bands at 2 k-points) and 26 s (36 k-points, bands at 4 k-points) on 16 vCPUs.", "HSE06+SOC single point with band energies (10 atoms, 16 k-points, bands at 2 k-points): 57 s on 16 vCPUs (AMD EPYC).", "Together these used 25 vCPU-minutes."]}}